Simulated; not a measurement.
{"formula": "Ni2IrZn", "space_group": "Pmm2", "property": "plasma frequency and Fermi velocity", "method": {"name": "r²SCAN", "program": "The DFT code and BoltzTraP2 26.3.1", "known_error": "In our tests on 28 metals, its plasma frequencies missed the measured ones by 13% in the median and were mostly too high, most of all in the magnets Fe and FeSn, at 1.7 and 2.6 times the measured."}, "notes": ["BoltzTraP2 interpolated the bands from 1664 irreducible k-points. The sums over the Fermi surface are at 300 K, without spin–orbit coupling. The plasma frequency is Drude's, unscreened. All electrons are taken to have one mean free path λ, which isn't calculated. Correlations that make electrons heavier are left out.", "These are the figures of the magnetic order that is given, and can change much with that order."], "caution": "The crystal's structure or ground state is in some doubt; see the notes after the results.", "structure": {"cell": {"a": 2.618, "b": 4.199, "c": 4.395}, "sites": [["Ni", "1a", 0, 0, 0], ["Ni", "1b", 0, 0.5, 0.358], ["Ir", "1c", 0.5, 0, 0.49], ["Zn", "1d", 0.5, 0.5, 0.865]], "relaxed_in": "r²SCAN", "starting_structure": "a calculated one from the Alexandria database"}, "values": {"plasma_frequency_eV": 4.56, "rms_fermi_velocity_1e5_m_per_s": 3.14, "resistivity_times_mean_free_path_1e-16_ohm_m2": 8.47, "lowest_plasma_frequency_eV": 3.86, "highest_plasma_frequency_eV": 5.45, "resistivity_times_mean_free_path_along_best_axis_1e-16_ohm_m2": 6.97, "resistivity_times_mean_free_path_along_worst_axis_1e-16_ohm_m2": 10.4, "spin_polarisation_of_current_percent": 0}, "ground_state": {"method": "r²SCAN", "program": "dft", "energy_above_hull_meV_per_atom": 34, "magnetic_order": "ferromagnetic", "kind_of_order_is_decided_in_this_method": false}, "notes_on_the_results": {"notes": ["The plasma frequency is 5.45 eV along a, 4.23 along c and 3.86 along b, with a root mean square of 4.56.", "The resistivity times λ is 6.97 × 10⁻¹⁶ Ω m² along a, 8.71 along b and 10.4 along c, with a harmonic mean of 8.47.", "The mean plasma frequency is 3.22 eV for the majority spin and 3.23 eV for the minority spin, which add in squares. In these sums the two spins have 0.47 and 0.51 states per eV and atom, with root-mean-square velocities of 3.20 and 3.08 × 10⁵ m/s. With one relaxation time, the current's spin polarisation is 0%.", "The remaining notes are on the crystal's structure and ground state.", "Another structure of this formula, one from Alexandria in space group Cmmm, lies 23 meV per atom below the crystal.", "The magnetic order is undecided, since the lowest states are too close to rank with confidence. DFT often gives a metal weak moments that the real one lacks, so this one's may not be real.", "The moments vanish in a run with spin–orbit coupling, so the magnetic order that is given may exist only without it."]}, "run_times": {"this_property": ["r²SCAN single point with band energies, 6 runs (4 atoms, 4,356 k-points, spin-polarised): from 17 s (bands at 320 k-points) to 39 s (bands at 252 k-points) on 16 vCPUs, summing to 2.4 min.", "BoltzTraP2, band interpolation and Boltzmann transport, 3 runs (4 atoms): from 9 s (15 bands, 252 irreducible k-points) to 22 s (16 bands, 1,664 irreducible k-points) on 4 vCPUs (Intel Xeon), summing to 44 s.", "Together these used 41 vCPU-minutes."]}}